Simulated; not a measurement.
{"formula": "CaAu2F12", "space_group": "P-4m2", "property": "Raman spectrum", "method": {"name": "harmonic modes at Γ, from force constants by displacements in r²SCAN+rVV10, and Born charges and Raman tensors by perturbation theory in r²SCAN, with Placzek's formula for a powder's areas at 532 nm and 300 K, off resonance", "program": "The DFT code, with our own scripts for the modes, their symmetries and their areas", "known_error": "In our tests on 40 insulators, half of 110 measured Raman lines were met within 1.4%, and nine in ten within 7%; none of those crystals had an imaginary mode at Γ."}, "notes": ["Strongest means of largest area. Widths aren't calculated, and a narrow line may stand taller.", "A mode whose frequency is imaginary or zero has no Raman strength.", "Only a few kinds of bond are examined in naming a mode's motion, so it may also stretch others.", "A negative frequency is an imaginary one.", "The values leave out spin–orbit coupling.", "The remaining notes are on the crystal's structure and ground state.", "A real form can lie above another if it is made at high pressure or temperature. DFT can also misrank two forms, as r²SCAN puts rutile above anatase, and hcp Co above bcc.", "In our tests on compounds of Rh, Ir, Pd, Pt or Au with oxygen or a halogen, the gap in r²SCAN+rVV10 was typically 30 to 50% narrower than HSE06's, which may itself be too wide."], "caution": "Some of these results are doubtful; see the notes after them.", "structure": {"cell": {"a": 6.015, "c": 6.465}, "sites": [["Ca", "1a", 0, 0, 0], ["Au", "2g", 0, 0.5, 0.2391], ["F", "2g", 0, 0.5, 0.5316], ["F", "2g", 0, 0.5, 0.9435], ["F", "8l", 0.2066, 0.2579, 0.2282]], "relaxed_in": "r²SCAN+rVV10", "starting_structure": "a calculated one from the Materials Project"}, "values": {"lines_allowed_by_symmetry": 27, "strongest_line_cm-1": null, "strongest_line_percent_of_area": null, "strongest_line_efficiency_1e-9_per_cm_per_sr": null, "total_efficiency_1e-9_per_cm_per_sr": null, "lines": [{"frequency_cm-1": -47, "symmetry": "E", "area_percent_of_strongest": null, "kinetic_energy_and_motion": "F 79%; turns AuF₆ groups"}, {"frequency_cm-1": 69, "symmetry": "A1", "area_percent_of_strongest": null, "kinetic_energy_and_motion": "Au 69%, F 31%; shifts AuF₆ groups"}, {"frequency_cm-1": 76, "symmetry": "E", "area_percent_of_strongest": null, "kinetic_energy_and_motion": "Au 51%, F 49%; shifts AuF₆ groups"}, {"frequency_cm-1": 89, "symmetry": "B1", "area_percent_of_strongest": null, "kinetic_energy_and_motion": "F 100%; turns AuF₆ groups"}, {"frequency_cm-1": 98, "symmetry": "E", "area_percent_of_strongest": null, "kinetic_energy_and_motion": "F 88%; turns AuF₆ groups"}, {"frequency_cm-1": 149, "symmetry": "E", "area_percent_of_strongest": null, "kinetic_energy_and_motion": "Ca 65%, F 31%"}, {"frequency_cm-1": 169, "symmetry": "B2", "area_percent_of_strongest": null, "kinetic_energy_and_motion": "Ca 86%"}, {"frequency_cm-1": 181, "symmetry": "E", "area_percent_of_strongest": null, "kinetic_energy_and_motion": "F 98%; bends AuF₆ groups"}, {"frequency_cm-1": 217, "symmetry": "E", "area_percent_of_strongest": null, "kinetic_energy_and_motion": "F 99%; bends AuF₆ groups"}, {"frequency_cm-1": 236, "symmetry": "E", "area_percent_of_strongest": null, "kinetic_energy_and_motion": "F 90%; bends AuF₆ groups"}, {"frequency_cm-1": 253, "symmetry": "B2", "area_percent_of_strongest": null, "kinetic_energy_and_motion": "F 94%; bends AuF₆ groups"}, {"frequency_cm-1": 254, "symmetry": "E", "area_percent_of_strongest": null, "kinetic_energy_and_motion": "F 94%; bends AuF₆ groups"}, {"frequency_cm-1": 255, "symmetry": "B1", "area_percent_of_strongest": null, "kinetic_energy_and_motion": "F 100%; bends AuF₆ groups"}, {"frequency_cm-1": 264, "symmetry": "A1", "area_percent_of_strongest": null, "kinetic_energy_and_motion": "F 95%; bends AuF₆ groups"}, {"frequency_cm-1": 267, "symmetry": "E", "area_percent_of_strongest": null, "kinetic_energy_and_motion": "F 86%; bends AuF₆ groups"}, {"frequency_cm-1": 288, "symmetry": "B2", "area_percent_of_strongest": null, "kinetic_energy_and_motion": "F 84%; bends AuF₆ groups"}, {"frequency_cm-1": 304, "symmetry": "A1", "area_percent_of_strongest": null, "kinetic_energy_and_motion": "F 92%; bends AuF₆ groups"}, {"frequency_cm-1": 324, "symmetry": "E", "area_percent_of_strongest": null, "kinetic_energy_and_motion": "F 84%, Au 16%; bends AuF₆ groups"}, {"frequency_cm-1": 586, "symmetry": "B1", "area_percent_of_strongest": null, "kinetic_energy_and_motion": "F 100%; stretches Au–F antisymmetrically"}, {"frequency_cm-1": 590, "symmetry": "A1", "area_percent_of_strongest": null, "kinetic_energy_and_motion": "F 100%; stretches Au–F"}, {"frequency_cm-1": 591, "symmetry": "B2", "area_percent_of_strongest": null, "kinetic_energy_and_motion": "F 100%; stretches Au–F"}, {"frequency_cm-1": 611, "symmetry": "A1", "area_percent_of_strongest": null, "kinetic_energy_and_motion": "F 99%; stretches Au–F"}, {"frequency_cm-1": 612, "symmetry": "B2", "area_percent_of_strongest": null, "kinetic_energy_and_motion": "F 99%; stretches Au–F antisymmetrically"}, {"frequency_cm-1": 630, "symmetry": "E", "area_percent_of_strongest": null, "kinetic_energy_and_motion": "F 84%, Au 16%; stretches Au–F antisymmetrically"}, {"frequency_cm-1": 641, "symmetry": "E", "area_percent_of_strongest": null, "kinetic_energy_and_motion": "F 82%, Au 18%; stretches Au–F antisymmetrically"}, {"frequency_cm-1": 656, "symmetry": "A1", "area_percent_of_strongest": null, "kinetic_energy_and_motion": "F 83%, Au 17%; stretches Au–F antisymmetrically"}, {"frequency_cm-1": 657, "symmetry": "B2", "area_percent_of_strongest": null, "kinetic_energy_and_motion": "F 83%, Au 17%; stretches Au–F antisymmetrically"}], "optical_modes_by_where_symmetry_allows_them": {"Raman": "6A1 + 3B1", "Raman and infrared": "6B2 + 12E", "neither Raman nor infrared": "3A2"}, "mean_electronic_permittivity": 2.55}, "ground_state": {"method": "r²SCAN+rVV10", "program": "dft", "energy_above_hull_meV_per_atom": 34, "magnetic_order": "none"}, "notes_on_the_results": {"notes": ["By the unsettled areas, the line of largest area above 50 cm⁻¹, at 611 cm⁻¹ and of symmetry A1, has an efficiency of 532 × 10⁻⁹ per cm and steradian, and 27% of the area of all the transverse lines above 50 cm⁻¹. Together, they have 1966 × 10⁻⁹ per cm and steradian.", "The line at 590 cm⁻¹ is 97% as strong as the strongest, so a small error could make them change places.", "No strongest line or area counts as a value, since the structure is unstable as calculated.", "In the vibration at 611 cm⁻¹, with the largest move of an atom taken as 0.1 Å, the first-order changes of length include +0.02 to +0.10 Å for Au–F (1.89 to 1.92 Å long, and changing most at 1.91).", "For the three strongest lines by the unsettled areas, the sites with at least 15% of the kinetic energy are: F2 (66%) and F1 (25%) in the A1 line at 611 cm⁻¹; F3 (92%) in the A1 line at 590 cm⁻¹; F3 (100%) in the B1 line at 586 cm⁻¹. An element's sites are numbered in the structure's order.", "With a least direct gap of only 2.18 eV in r²SCAN+rVV10, the Raman strengths are rough, and in our test a gap of 1.2 eV gave ZnO the wrong strongest line. They grow fast as a gap narrows, so any error in the gap shows in them, and a laser of 2.33 eV that is near the real gap, or above it, gives other strengths, by resonance.", "An imaginary frequency means that in r²SCAN+rVV10 the crystal would distort along that vibration. Moving the atoms along the vibration at 47i cm⁻¹ would lower the space group to Pm or C2, or further, depending on how its components are combined.", "Polar modes are given at their transverse frequencies, with only the Raman area that is scattered within about 15 cm⁻¹ of those. Their longitudinal and oblique waves scatter at other frequencies, up to 685 cm⁻¹, and are left out of the lines, the total and the shares.", "Its harmonic spectrum, by frozen waves, has a mode of 47i cm⁻¹ at Γ, so the crystal may distort at 0 K, and all of this is for the undistorted structure.", "The remaining notes are on the crystal's structure and ground state.", "The crystal lies 34 meV per atom above another structure of this formula, one built by analogy in space group C2."]}, "run_times": {"this_property": ["r²SCAN+rVV10 finite-difference Γ-point phonons with their ground state (15 atoms, 5×5×5 k-mesh): 1.8 min on 16 vCPUs (AMD EPYC).", "r²SCAN DFPT permittivity and Born charges with their ground state (15 atoms, 5×5×5 k-mesh, further k-points of its own for the field's response): 20 s on 16 vCPUs (AMD EPYC).", "r²SCAN DFPT Raman tensors and χ⁽²⁾ with their ground state (15 atoms, 4×4×4 k-mesh, further k-points of its own for the field's response): 2.4 min on 16 vCPUs (AMD EPYC).", "Together these used 72 vCPU-minutes."]}}